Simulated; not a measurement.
{"formula": "K2TiSi3O9·H2O", "space_group": "P2_12_12_1", "property": "point defect", "of": {"defect": "O vacancy", "site": ["O", "4a", 0.1256, 0.183, 0.5695]}, "method": {"name": "r²SCAN supercell at one k-point, searched from several starting structures in PBEsol, corrected for its size, and set against HSE06's band edges", "program": "VASP 6.6.1, with our DFT code for the band edges and the permittivity, and pydefect 0.10.1 for the correction", "known_error": "Seven anion vacancies' levels were 0.6 eV from measured ones on average; formation energies were 0.5 eV off for Schottky and Frenkel pairs, nearly all in halides, and a like calculation of neutral oxygen vacancies was 0.8 eV off."}, "notes": ["Only the nearest neighbours are listed, so longer bonds may be left out.", "The remaining notes are on the crystal's structure and ground state.", "In a wide-gap oxide of Ti, V, Nb, Ta, Mo or W, the gap in r²SCAN is typically 0 to 15% below the measured edge of absorption, by our tests."], "caution": "Some of these results are doubtful; see the notes after them.", "structure": {"cell": {"a": 7.14, "b": 9.902, "c": 12.958}, "sites": [["K", "4a", 0.1397, 0.2103, 0.3669], ["K", "4a", 0.2032, 0.066, 0.0784], ["Ti", "4a", 0.2393, 0.5452, 0.2897], ["H", "4a", 0.0314, 0.1527, 0.6195], ["H", "4a", 0.1677, 0.2711, 0.5966], ["Si", "4a", 0.0035, 0.1812, 0.827], ["Si", "4a", 0.0848, 0.859, 0.3329], ["Si", "4a", 0.2298, 0.4632, 0.0468], ["O", "4a", 0.0072, 0.4419, 0.261], ["O", "4a", 0.0157, 0.4036, 0.058], ["O", "4a", 0.0494, 0.3388, 0.8108], ["O", "4a", 0.0727, 0.699, 0.3128], ["O", "4a", 0.1053, 0.6175, 0.7703], ["O", "4a", 0.1256, 0.183, 0.5695], ["O", "4a", 0.1292, 0.6649, 0.5708], ["O", "4a", 0.1963, 0.096, 0.8508], ["O", "4a", 0.2255, 0.4841, 0.4328], ["O", "4a", 0.245, 0.4245, 0.6368]], "relaxed_in": "r²SCAN", "starting_structure": "a measured one from the Crystallography Open Database"}, "values": {"stable_charges": null, "transition_levels": null, "formation_energy_with_fermi_level_at_valence_band_top_eV": null, "formation_energy_with_fermi_level_in_mid_gap_eV": null}, "ground_state": {"method": "r²SCAN", "program": "our DFT code", "energy_above_hull_meV_per_atom": 0, "magnetic_order": "none"}, "notes_on_the_results": {"notes": ["Charges from +2 to 0 were calculated, in a supercell of 144 atoms whose images lie 12.2 Å apart. There, at one mean-value k-point, away from Γ, VASP relaxed ten defect structures with PBEsol, and then, with r²SCAN, the best at each charge that the defect held. A relaxation stops, often at its first step in the second functional, once it is predicted to gain under 4 meV more in the first or 8 meV in the second, and that gain is counted. One that runs out of steps may have up to 50 meV left. The size correction (after Kumagai and Oba) uses a static permittivity of 8.6 to 9.6 by axis. Of three sites it is on the one that is lowest at a charge of +2, by 1.13 and 1.91 eV in PBEsol. Its other charges were started only there, and on another site its levels may differ. Of the ten sites that O has, only three were calculated.", "The band edges are HSE06's, by our DFT code, 5.4 eV apart. Aligned by the mean electrostatic potential, HSE06's valence-band top lies 0.81 eV below r²SCAN's, and its conduction-band bottom 0.55 eV above r²SCAN's, whose gap is 4.01 eV with the supercell's settings. Unless it is said below, a deep level stays put while those edges move, so its depth changes by that edge's shift.", "The defect's levels aren't settled, since at a charge of +1 a run didn't finish or didn't settle.", "The study goes on without counting those runs of the defect, so none of the numbers below is settled. As the Fermi level rises through the gap, the defect's charge goes from +2 to 0. (+2/0) lies 3.06 eV above the valence-band top and 2.31 eV below the conduction-band bottom. It takes more than one electron at once (negative U), and there the charge +1 lies 1.07 eV higher.", "At a charge of +2, one H atom nearby moves 1.3 Å away from the site, and then has 1 O at 0.97 Å, while one other H atom moves 0.9 Å away from the site. At a charge of 0, its 2 nearest H (at first 0.98 Å away) move about 0.55 Å inwards.", "Formation energy, not settled: 1.00 eV with the Fermi level in mid-gap (−4.37 eV at the valence-band top and 1.75 eV at the conduction-band bottom), under the conditions of growth that favour the defect most, with a chemical potential, counted from the element at 0 K, of −1.85 eV for O, in equilibrium with H₂ gas at 1000 K and 1 bar and solid K₂TiSi₃O₉ from the Materials Project. Under the conditions that favour it least, it costs 0.75 eV more. Where the energy is below zero, the defect would form until it had moved the Fermi level.", "At a charge of +1 at least one starting structure didn't settle, or rearranged the whole cell, and is left out. No run was made at a negative charge, since the search stops where PBEsol shows no level of the defect's own for more electrons, so such a state isn't ruled out."]}, "run_times": {"this_property": ["Our DFT code, r²SCAN single point (72 atoms, 12 k-points): 15 s on 16 vCPUs (AMD EPYC).", "Our DFT code, HSE06 single point with band energies (72 atoms, 8 k-points, bands at 3 k-points): 5.9 min on 32 vCPUs (Intel Xeon).", "Our DFT code, r²SCAN single point with band energies (72 atoms, 24 k-points, bands at 4 k-points): 27 s on 16 vCPUs (AMD EPYC).", "Our DFT code, r²SCAN DFPT Γ-point phonons, permittivity and Born charges with their ground state (72 atoms, 12 k-points, further k-points of its own for the field's response): 11 min on 16 vCPUs (AMD EPYC).", "pydefect, finite-size charge corrections, 7 runs: 2 to 3 s each on 4 vCPUs (AMD EPYC), summing to 16 s.", "Its runs, timed or not, include those on the perfect crystal, and any on an element, but not those behind its hull of competing phases."]}}